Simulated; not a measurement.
{"formula": "C12H13F3N2O5", "space_group": "P1", "property": "effective masses", "method": {"name": "r²SCAN+rVV10 without spin–orbit coupling or phonons, as the bare bands' conductivity masses, averaged over each edge's carriers at 300 K", "program": "The DFT code and BoltzTraP2 26.3.1"}, "notes": ["A carrier's mass is the harmonic mean over directions.", "The distance to the next band is the least at one k-point, among the states within 0.1 eV of the edge.", "Values are capped at 50 mₑ. A heavier mass is only rough, and the interpolation's noise can make it far too light.", "Coordinates of k are in the reciprocal axes of the conventional cell.", "The remaining notes are on the crystal's structure and ground state.", "In a crystal of molecules, the gap in r²SCAN+rVV10 was typically 35 to 45% narrower than by G₀W₀ in our tests."], "values": {"electron_mass_mₑ": 3.6, "electron_masses_by_direction_mₑ": {"along a": 1.3, "at 12° from the normal to the ac plane": 14, "normal to the ab plane": "over 50"}, "electron_density_of_states_mass_mₑ": 5.5, "effective_density_of_conduction_states_at_300_K_per_cm3": 3.2e+20, "conduction_bottom_at": "zone-boundary point k = (0, 0.5, 0)", "distance_to_the_next_conduction_band_eV": 0.16, "hole_mass_mₑ": 14, "hole_masses_by_direction_mₑ": {"along a": 4.8, "at 17° from b": "over 50", "at 11° from the normal to the ab plane": "over 50"}, "hole_density_of_states_mass_mₑ": 13, "effective_density_of_valence_states_at_300_K_per_cm3": 1.1e+21, "valence_top_at": "Γ", "distance_to_the_next_valence_band_eV": 1.14}, "structure": {"cell": {"a": 4.838, "b": 6.191, "c": 11.239, "alpha": 76.39, "beta": 81.12, "gamma": 75.93}, "sites": [["C", "1a", 0, 0, 0], ["C", "1a", 0.0069, 0.0767, 0.8733], ["C", "1a", 0.0269, 0.9872, 0.581], ["C", "1a", 0.1116, 0.0725, 0.0862], ["C", "1a", 0.1254, 0.2503, 0.7955], ["C", "1a", 0.2642, 0.2442, 0.0632], ["C", "1a", 0.2846, 0.3955, 0.8313], ["C", "1a", 0.3361, 0.3842, 0.9531], ["C", "1a", 0.4973, 0.4603, 0.3674], ["C", "1a", 0.6567, 0.6075, 0.2604], ["C", "1a", 0.8017, 0.8436, 0.607], ["C", "1a", 0.9087, 0.221, 0.6162], ["H", "1a", -0.0316, 0.0925, 0.3974], ["H", "1a", 0.0782, -0.0154, 0.181], ["H", "1a", 0.2031, 0.8906, 0.6345], ["H", "1a", 0.2166, 0.8471, 0.4306], ["H", "1a", 0.2016, 0.4209, 0.6213], ["H", "1a", 0.302, 0.0989, 0.427], ["H", "1a", 0.3402, 0.2732, 0.1429], ["H", "1a", 0.4561, 0.5081, 0.9588], ["H", "1a", 0.572, 0.6877, 0.7399], ["H", "1a", 0.7103, 0.2165, 0.6765], ["H", "1a", 0.8555, 0.3506, 0.534], ["H", "1a", 0.89, 0.8612, 0.0356], ["H", "1a", 0.9037, 0.9852, 0.8284], ["O", "1a", 0.3063, 0.5608, 0.4344], ["O", "1a", 0.3776, 0.5379, 0.7424], ["O", "1a", 0.5797, 0.2506, 0.3717], ["O", "1a", 0.7113, 0.7978, 0.725], ["O", "1a", 0.72, 0.7806, 0.5267], ["N", "1a", 0.1017, 0.2987, 0.6739], ["N", "1a", 0.1369, 1.0101, 0.4491], ["F", "1a", 0.5847, 0.594, 0.1512], ["F", "1a", 0.5964, 0.8282, 0.2655], ["F", "1a", 0.9426, 0.5337, 0.2582]], "relaxed_in": "r²SCAN+rVV10", "starting_structure": "a measured one from the Crystallography Open Database"}, "ground_state": {"method": "r²SCAN+rVV10", "program": "dft", "energy_above_hull_meV_per_atom": 242, "magnetic_order": "none"}, "notes_on_the_results": {"notes": ["Electrons, whose edge lies at the zone-boundary point k = (0, 0.5, 0): 1.33 mₑ along a, 13.8 at 12° from the normal to the ac plane and 2500 normal to the ab plane, with a harmonic mean of 3.63. Their density-of-states mass, with all bands and valleys, is 5.46 mₑ. At the edge's own wavevector, the next band lies 0.26 eV higher. Among the states within 0.1 eV of the edge, that vertical distance falls to about 0.16 eV.", "The valence band comes within 0.02 eV of its top at the zone-boundary point k = (0, 0.5, 0) too.", "Holes, whose edge lies at Γ: 4.78 mₑ along a, 130 at 17° from b and 300 at 11° from the normal to the ab plane, with a harmonic mean of 13.6. Their band comes within 0.02 eV of that edge at the zone-boundary point k = (0, 0.5, 0), where the gap counts as direct. Their density-of-states mass, with all bands and valleys, is 12.6 mₑ. At the edge's own wavevector, the next band lies 1.22 eV lower. Among the states within 0.1 eV of the edge, that vertical distance falls to about 1.14 eV.", "The remaining notes are on the crystal's structure and ground state.", "Its volume ends 8% smaller than in the measured structure from which it began. The calculation leaves out thermal and zero-point expansion."], "on_the_method": {"known_error": "We have no test on crystals of molecules or on bands as narrow as its electrons' and holes', whose masses depend strongly on the functional, and whose real carriers often hop as small polarons."}}, "run_times": {"this_property": ["r²SCAN+rVV10 single point with band energies, 4 runs (35 atoms, 30 k-points): from 19 s (bands at 92 k-points) to 40 s (bands at 303 k-points) on 16 vCPUs (AMD EPYC), summing to 1.8 min.", "BoltzTraP2, band interpolation and Boltzmann transport (35 atoms, 3 bands, 359 irreducible k-points): 4 s on 4 vCPUs (AMD EPYC).", "Together these used 29 vCPU-minutes."]}}